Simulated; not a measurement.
{"formula": "BaGe4O9", "space_group": "P321", "property": "point defect", "of": {"defect": "La on Ba's site"}, "method": {"name": "HSE06 supercell at one k-point, with the atoms relaxed from where r²SCAN left them after a search in PBEsol, and corrected for its size, with r²SCAN's changes of energy in a larger supercell of 168 atoms", "program": "VASP 6.6.1, with our DFT code for the band gap and the permittivities, and pydefect 0.10.1 for the correction", "known_error": "Twenty donors' levels were 0.13 eV from measured ones on average, but the eight deeper than 0.1 eV were 0.3 off and the worst 1.2; those tests had no larger supercell and no relaxation in the hybrid."}, "notes": ["Charges from +1 to −1 were calculated, in a supercell of 84 atoms whose images lie 9.5 Å apart. There, at one mean-value k-point, away from Γ, VASP relaxed 14 defect structures with PBEsol, and then, with r²SCAN, the best at each charge that the defect held. A relaxation stops, often at its first step in the second functional, once it is predicted to gain under 4 meV more in the first or 8 meV in the second, and that gain is counted. One that runs out of steps may have up to 50 meV left. The size correction (after Kumagai and Oba) uses a static permittivity of 9.8 to 12.0 by axis.", "This La has its usual valence at a charge of +1, so at −1 the last electrons may be trapped on the host's atoms beside it. Only the nearest neighbours are listed, so longer bonds may be left out.", "The remaining notes are on the crystal's structure and ground state.", "The gap in r²SCAN is typically 20 to 30% too narrow, by our tests."], "caution": "Some of these results are doubtful; see the notes after them.", "structure": {"cell": {"a": 11.649, "c": 4.755}, "sites": [["Ba", "3e", 0.332, 0, 0], ["Ge", "1a", 0, 0, 0], ["Ge", "2d", "1/3", "2/3", 0.1011], ["Ge", "3f", 0.821, 0, 0.5], ["Ge", "6g", 0.1498, 0.6625, 0.5916], ["O", "3f", 0.5179, 0, 0.5], ["O", "6g", 0.0636, 0.1518, 0.2352], ["O", "6g", 0.1115, 0.7868, 0.6916], ["O", "6g", 0.182, 0.5885, 0.8752], ["O", "6g", 0.2502, 0.5137, 0.3256]], "relaxed_in": "r²SCAN", "starting_structure": "a calculated one from the Materials Project"}, "values": {"host_band_gap_eV": 5.26, "stable_charges": null, "transition_levels": [{"charges": "+1/-1", "above_valence_band_eV": null, "below_conduction_band_eV": null}]}, "ground_state": {"method": "r²SCAN", "program": "our DFT code", "energy_above_hull_meV_per_atom": 0, "magnetic_order": "none"}, "notes_on_the_results": {"notes": ["The perfect crystal gains by a distortion that a defect or a carrier set off in another calculation, so it is probably unstable at 0 K, and these numbers are for the undistorted form.", "VASP then relaxed the perfect cell and three of the defect's structures in HSE06, on the same lattice. The perfect cell's atoms moved by up to 0.01 Å, which gained 0.05 eV, and the defect's structures were given the same moves beforehand. The valence-band top is the perfect cell's highest level, moved by r²SCAN's step from its k-point to the true top. The gap of 5.26 eV is HSE06's by our DFT code on r²SCAN's structure, plus the 0.06 eV by which relaxing widened it at the cell's k-point.", "The study in r²SCAN has these doubts. At a charge of 0 the electron settles on La, whose empty 4f levels r²SCAN puts too low, so that charge's energy and levels aren't settled. Whether a charge more negative than 0 is stable isn't known, since that turns on an energy that this method can't give. The hybrid started only from its structures, so a level beside a charge of 0 isn't settled here either.", "With r²SCAN, VASP also relaxed the states that are stable or nearly so in a larger supercell, of 168 atoms whose images lie 12.6 Å apart, and corrected them likewise. That changed their energies by +0.02 eV at +1, −0.06 eV at 0 and +0.05 eV at −1. HSE06 wasn't run in that cell, and its energies at those charges are given the same changes.", "As the Fermi level rises through the gap, the defect's charge seems to go from +1 to −1. (+1/−1) isn't settled: at a charge of 0, the study in r²SCAN, with self-interaction taken out, traps its electron, and the hybrid binds it less than that study does, and by under 0.6 eV if at all, starting from a structure from that study. Whatever that state's energy, the charges +1 and −1 cross 4.51 eV above the valence-band top and 0.75 eV below the conduction-band bottom, so the donor level is at least that deep. The charge of −1 may not be stable at all, since the state at a charge of 0 may lie lower.", "Counting from the valence-band top, the study from r²SCAN's energies, in HSE06's gap of 5.20 eV on r²SCAN's structure, has (+1/0) at 4.12 eV; (0/−1) unsettled at 4.72 eV. That study's energy at a charge of 0 isn't plain r²SCAN's, whose self-interaction tends to spread a carrier. The trapped electron's energy is taken from its orbital, as calculated in the same structure without that carrier. Not all of that study's levels are settled.", "At a charge of +1, it has 10 O at 2.60 to 3.20 Å, where Ba had 10 O at 2.74 to 3.23 Å. At a charge of −1, it has 9 O at 2.06 to 3.13 Å, where Ba had 10 O at 2.74 to 3.23 Å (of which 1 O is now 3.52 Å away), and lies 0.3 Å off the site, and one O atom has moved 1.4 Å towards the defect's site.", "In HSE06 some of the charge is in a band at a charge of 0, so that state is left out.", "The defect's own relaxation in HSE06 gained 0.02 eV at +1 and 0.03 eV at −1. With self-interaction taken out, the study in r²SCAN traps an electron 1.08 eV from the conduction-band bottom, at a charge of 0. Methods can differ by half an eV or more on such a carrier, even on one structure.", "Where La has a partly filled d or f shell, its levels are less sure, since its starting structures and spins come from semilocal functionals, and a hybrid too can misplace such a shell. At a charge of −1 the extra electrons spread widely from each of the search's usual starting structures that settled in PBEsol, whose conduction band lies too low. So four distorted starting structures were relaxed again at a k-point where that band lies 0.79 eV higher. The lowest structure that kept those electrons localised was relaxed in r²SCAN at the usual k-point, and kept them there too.", "These further numbers aren't settled. A state at a charge of 0 isn't counted, since some of the charge is in a band. If it is counted, then by HSE06's own states, at +1, 0 and −1, the metastable (+1/0) lies 0.04 eV below the conduction-band bottom. The energy of so spread an electron depends on the cell. At its one k-point, the perfect crystal's lowest empty level lies 0.44 eV above the conduction-band bottom, and the electron gains up to 0.12 eV by exchange with itself.", "HSE06 often makes so wide a gap too narrow, by a few tenths of an eV or, in the widest, by over 2 eV, so levels may lie further from one edge or both than is given, and one just inside the true gap may be missed."]}, "run_times": {"this_property": ["Our DFT code, r²SCAN single point (42 atoms, 20 k-points): 28 s on 4 vCPUs (Intel Xeon 6975P-C).", "Our DFT code, HSE06 single point with band energies (42 atoms, 16 k-points, bands at 3 k-points): 3.6 min on 16 vCPUs (AMD EPYC).", "Our DFT code, r²SCAN single point with band energies (42 atoms, 45 k-points, bands at 4 k-points): 58 s on 4 vCPUs (Intel Xeon 6975P-C).", "Our DFT code, r²SCAN DFPT Γ-point phonons, permittivity and Born charges with their ground state (42 atoms, 20 k-points, further k-points of its own for the field's response): 2.7 min on 16 vCPUs (AMD EPYC).", "pydefect, finite-size charge corrections, 26 runs: 2 to 4 s each on 4 vCPUs, summing to 61 s.", "Its runs, timed or not, include those on the perfect crystal, and the semilocal search for the defect's structures."]}}